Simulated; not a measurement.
{"material": "amorphous Be₀.₈Al₀.₂O₁.₁ on GaN", "family": "amorphous insulators on GaN and silicon carbide", "design": {"channel": "GaN", "host": "Be", "guest": "Al", "share": 0.2, "nitrogen": 0}, "what": "one periodic stack of amorphous Be₀.₈Al₀.₂O₁.₁ and GaN(0001), with two interfaces", "formula": "Al14Be56Ga120H18N120O86", "method": "Quenched from the melt with the learned potential PET-MAD, and partly relaxed in r²SCAN with the channel's inner planes held. The barriers use this stack's line-up, HSE06 edges for the channel, and dielectric-dependent PBE0 edges for the vibrating glass. The channel is two mirrored halves, whose backs are capped with hydrogen and face each other across a gap.", "check_against_measurements": {"summary": "Barriers for holes were compared with 18 photoemission values from three groups, mostly of simple oxides on GaN. A change of insulator within one group's values was 0.63 eV off, against 1.03 eV for predicting no change, but among the metal oxides alone it was hardly better than predicting no change. Barriers for electrons failed the same check (1.6 eV off, no better than no change), and oxynitrides, the interface's own dipole and the other properties are unchecked.", "properties": {"barrier for holes": {"bar": "missed, with an error in a change of 0.63 eV, where 0.5 was allowed and predicting no change gives 1.03", "least_change_taken_as_resolved": "0.65 eV"}}, "failed": {"barrier for electrons": "an error in a change of 1.63 eV, against a bar of 0.50 and 1.60 for predicting no change"}}, "known_limit": "Against 12 measured cases on GaN and SiC, ten of this method's conduction edges were within about 0.8 eV, as often high as low. MgO's was about 3 eV too low, and that of an oxide of Al and Ti 1.5 eV too high. So a change in the barrier for electrons between insulators was no better than predicting none.", "caveats": ["By our own rule, a cell is partly crystallised if its cations' strongest Bragg peak is over half a perfect crystal's. Glassy ones have 0.15 to 0.4 of it, and some lie between.", "The hybrid's gaps of these glasses can miss those of real films by about 2 eV either way. Silica's is 9.9 eV against a measured 8.9 (Afanas'ev and Stesmans, 2000), and MgO's barriers on GaN are 2.3 eV for holes and 0.1 for electrons, against a measured 1.2 and 2.8 (Supardan and colleagues, 2019)."], "quench_ps": 14.4, "partly_crystallised": false, "strongest_bragg_peak_of_the_cations": 0.247, "barriers_ev": {"electrons": 3.149, "holes": 1.698}, "r2scan_gap_at_one_k_point_ev": 2.164, "largest_force_left_ev_angstrom": 0.097, "structure_from_learned_potential": {"lattice_angstrom": [[9.567, 5.524, 0.0], [-9.567, 5.524, 0.0], [0.0, 0.0, 44.184]], "sites_fractional": [["Ga", 0.9928, 0.4948, 0.635], ["Ga", 0.1601, 0.8319, 0.6336], ["Ga", 0.9879, 0.9893, 0.6342], ["Ga", 0.1489, 0.319, 0.6363], ["Ga", 0.3207, 0.6524, 0.6364], ["Ga", 0.3238, 0.1671, 0.6358], ["Ga", 0.499, 0.4998, 0.6346], ["Ga", 0.6619, 0.8317, 0.6341], ["Ga", 0.4953, 0.9965, 0.6358], ["Ga", 0.6644, 0.3279, 0.6366], ["Ga", 0.8291, 0.6609, 0.633], ["Ga", 0.8256, 0.1628, 0.632], ["N", 0.1616, 0.6632, 0.6213], ["N", 0.3307, 0.002, 0.6219], ["N", 0.1549, 0.1584, 0.6207], ["N", 0.3237, 0.4869, 0.6216], ["N", 0.488, 0.8236, 0.6218], ["N", 0.4979, 0.3305, 0.622], ["N", 0.6628, 0.6655, 0.6201], ["N", 0.8266, 0.9966, 0.6191], ["N", 0.6569, 0.1615, 0.6196], ["N", 0.8271, 0.493, 0.62], ["N", 0.9934, 0.828, 0.6184], ["N", 0.9953, 0.3303, 0.619], ["Ga", 0.1661, 0.666, 0.5767], ["Ga", 0.3336, 0.0009, 0.5769], ["Ga", 0.165, 0.1659, 0.5764], ["Ga", 0.3317, 0.498, 0.5769], ["Ga", 0.4981, 0.8319, 0.5769], ["Ga", 0.5005, 0.3329, 0.577], ["Ga", 0.6664, 0.6668, 0.576], ["Ga", 0.8329, 0.9996, 0.5756], ["Ga", 0.6651, 0.1664, 0.576], ["Ga", 0.8326, 0.4985, 0.5762], ["Ga", 0.9993, 0.833, 0.5754], ["Ga", 0.0003, 0.3333, 0.5757], ["N", 0.0, 0.5, 0.5618], ["N", 0.1667, 0.8333, 0.5618], ["N", 0.0, 0.0, 0.5618], ["N", 0.1667, 0.3333, 0.5618], ["N", 0.3333, 0.6667, 0.5618], ["N", 0.3333, 0.1667, 0.5618], ["N", 0.5, 0.5, 0.5618], ["N", 0.6667, 0.8333, 0.5618], ["N", 0.5, 0.0, 0.5618], ["N", 0.6667, 0.3333, 0.5618], ["N", 0.8333, 0.6667, 0.5618], ["N", 0.8333, 0.1667, 0.5618], ["Ga", 0.0, 0.5, 0.5175], ["Ga", 0.1667, 0.8333, 0.5175], ["Ga", 0.0, 0.0, 0.5175], ["Ga", 0.1667, 0.3333, 0.5175], ["Ga", 0.3333, 0.6667, 0.5175], ["Ga", 0.3333, 0.1667, 0.5175], ["Ga", 0.5, 0.5, 0.5175], ["Ga", 0.6667, 0.8333, 0.5175], ["Ga", 0.5, 0.0, 0.5175], ["Ga", 0.6667, 0.3333, 0.5175], ["Ga", 0.8333, 0.6667, 0.5175], ["Ga", 0.8333, 0.1667, 0.5175], ["N", 0.1667, 0.6667, 0.503], ["N", 0.3333, 1.0, 0.503], ["N", 0.1667, 0.1667, 0.503], ["N", 0.3333, 0.5, 0.503], ["N", 0.5, 0.8333, 0.503], ["N", 0.5, 0.3333, 0.503], ["N", 0.6667, 0.6667, 0.503], ["N", 0.8333, 1.0, 0.503], ["N", 0.6667, 0.1667, 0.503], ["N", 0.8333, 0.5, 0.503], ["N", 0.0, 0.8333, 0.503], ["N", 1.0, 0.3333, 0.503], ["Ga", 0.1667, 0.6667, 0.4587], ["Ga", 0.3333, 1.0, 0.4587], ["Ga", 0.1667, 0.1667, 0.4587], ["Ga", 0.3333, 0.5, 0.4587], ["Ga", 0.5, 0.8333, 0.4587], ["Ga", 0.5, 0.3333, 0.4587], ["Ga", 0.6667, 0.6667, 0.4587], ["Ga", 0.8333, 1.0, 0.4587], ["Ga", 0.6667, 0.1667, 0.4587], ["Ga", 0.8333, 0.5, 0.4587], ["Ga", 0.0, 0.8333, 0.4587], ["Ga", 1.0, 0.3333, 0.4587], ["N", 0.0, 0.5, 0.4442], ["N", 0.1667, 0.8333, 0.4442], ["N", 0.0, 0.0, 0.4442], ["N", 0.1667, 0.3333, 0.4442], ["N", 0.3333, 0.6667, 0.4442], ["N", 0.3333, 0.1667, 0.4442], ["N", 0.5, 0.5, 0.4442], ["N", 0.6667, 0.8333, 0.4442], ["N", 0.5, 0.0, 0.4442], ["N", 0.6667, 0.3333, 0.4442], ["N", 0.8333, 0.6667, 0.4442], ["N", 0.8333, 0.1667, 0.4442], ["Ga", 0.0, 0.5, 0.3999], ["Ga", 0.1667, 0.8333, 0.3999], ["Ga", 0.0, 0.0, 0.3999], ["Ga", 0.1667, 0.3333, 0.3999], ["Ga", 0.3333, 0.6667, 0.3999], ["Ga", 0.3333, 0.1667, 0.3999], ["Ga", 0.5, 0.5, 0.3999], ["Ga", 0.6667, 0.8333, 0.3999], ["Ga", 0.5, 0.0, 0.3999], ["Ga", 0.6667, 0.3333, 0.3999], ["Ga", 0.8333, 0.6667, 0.3999], ["Ga", 0.8333, 0.1667, 0.3999], ["N", 0.1667, 0.6667, 0.3854], ["N", 0.3333, 1.0, 0.3854], ["N", 0.1667, 0.1667, 0.3854], ["N", 0.3333, 0.5, 0.3854], ["N", 0.5, 0.8333, 0.3854], ["N", 0.5, 0.3333, 0.3854], ["N", 0.6667, 0.6667, 0.3854], ["N", 0.8333, 1.0, 0.3854], ["N", 0.6667, 0.1667, 0.3854], ["N", 0.8333, 0.5, 0.3854], ["N", 0.0, 0.8333, 0.3854], ["N", 1.0, 0.3333, 0.3854], ["H", 0.3333, 1.0, 0.3623], ["H", 0.1667, 0.1667, 0.3623], ["H", 0.3333, 0.5, 0.3623], ["H", 0.5, 0.8333, 0.3623], ["H", 0.6667, 0.6667, 0.3623], ["H", 0.6667, 0.1667, 0.3623], ["H", 0.8333, 0.5, 0.3623], ["H", 0.0, 0.8333, 0.3623], ["H", 1.0, 0.3333, 0.3623], ["Ga", 0.0066, 0.5054, 0.9987], ["Ga", 0.1781, 0.8336, 0.9982], ["Ga", 0.9995, 0.0001, 0.0019], ["Ga", 0.1732, 0.3377, 0.9973], ["Ga", 0.3383, 0.67, 0.0027], ["Ga", 0.3277, 0.1572, 0.0008], ["Ga", 0.5072, 0.5023, 0.0053], ["Ga", 0.6689, 0.831, 0.0015], ["Ga", 0.5054, 0.0032, 0.0019], ["Ga", 0.6743, 0.3423, 0.9985], ["Ga", 0.8415, 0.6709, 0.0045], ["Ga", 0.8299, 0.1632, 0.9983], ["N", 0.1719, 0.6691, 0.0155], ["N", 0.3377, 0.9978, 0.0156], ["N", 0.1683, 0.1714, 0.0142], ["N", 0.3351, 0.4999, 0.0151], ["N", 0.5064, 0.8372, 0.0156], ["N", 0.4993, 0.3273, 0.0135], ["N", 0.6722, 0.6695, 0.0179], ["N", 0.8333, 0.0011, 0.0154], ["N", 0.6711, 0.174, 0.0136], ["N", 0.8392, 0.5014, 0.0154], ["N", 0.0144, 0.84, 0.0145], ["N", 0.0015, 0.3314, 0.0112], ["Ga", 0.1667, 0.6673, 0.059], ["Ga", 0.3331, 0.9988, 0.0592], ["Ga", 0.1672, 0.1683, 0.0586], ["Ga", 0.3322, 0.4993, 0.0593], ["Ga", 0.5012, 0.834, 0.0594], ["Ga", 0.5002, 0.3312, 0.0587], ["Ga", 0.6677, 0.668, 0.0607], ["Ga", 0.8331, 0.0005, 0.0591], ["Ga", 0.6679, 0.1682, 0.0584], ["Ga", 0.8341, 0.4993, 0.0591], ["Ga", 0.0033, 0.835, 0.059], ["Ga", 0.0003, 0.3329, 0.0572], ["N", 0.0, 0.5, 0.0733], ["N", 0.1667, 0.8333, 0.0733], ["N", 0.0, 0.0, 0.0733], ["N", 0.1667, 0.3333, 0.0733], ["N", 0.3333, 0.6667, 0.0733], ["N", 0.3333, 0.1667, 0.0733], ["N", 0.5, 0.5, 0.0733], ["N", 0.6667, 0.8333, 0.0733], ["N", 0.5, 0.0, 0.0733], ["N", 0.6667, 0.3333, 0.0733], ["N", 0.8333, 0.6667, 0.0733], ["N", 0.8333, 0.1667, 0.0733], ["Ga", 0.0, 0.5, 0.1176], ["Ga", 0.1667, 0.8333, 0.1176], ["Ga", 0.0, 0.0, 0.1176], ["Ga", 0.1667, 0.3333, 0.1176], ["Ga", 0.3333, 0.6667, 0.1176], ["Ga", 0.3333, 0.1667, 0.1176], ["Ga", 0.5, 0.5, 0.1176], ["Ga", 0.6667, 0.8333, 0.1176], ["Ga", 0.5, 0.0, 0.1176], ["Ga", 0.6667, 0.3333, 0.1176], ["Ga", 0.8333, 0.6667, 0.1176], ["Ga", 0.8333, 0.1667, 0.1176], ["N", 0.1667, 0.6667, 0.1321], ["N", 0.3333, 1.0, 0.1321], ["N", 0.1667, 0.1667, 0.1321], ["N", 0.3333, 0.5, 0.1321], ["N", 0.5, 0.8333, 0.1321], ["N", 0.5, 0.3333, 0.1321], ["N", 0.6667, 0.6667, 0.1321], ["N", 0.8333, 1.0, 0.1321], ["N", 0.6667, 0.1667, 0.1321], ["N", 0.8333, 0.5, 0.1321], ["N", 0.0, 0.8333, 0.1321], ["N", 1.0, 0.3333, 0.1321], ["Ga", 0.1667, 0.6667, 0.1763], ["Ga", 0.3333, 1.0, 0.1763], ["Ga", 0.1667, 0.1667, 0.1763], ["Ga", 0.3333, 0.5, 0.1763], ["Ga", 0.5, 0.8333, 0.1763], ["Ga", 0.5, 0.3333, 0.1763], ["Ga", 0.6667, 0.6667, 0.1763], ["Ga", 0.8333, 1.0, 0.1763], ["Ga", 0.6667, 0.1667, 0.1763], ["Ga", 0.8333, 0.5, 0.1763], ["Ga", 0.0, 0.8333, 0.1763], ["Ga", 1.0, 0.3333, 0.1763], ["N", 0.0, 0.5, 0.1908], ["N", 0.1667, 0.8333, 0.1908], ["N", 0.0, 0.0, 0.1908], ["N", 0.1667, 0.3333, 0.1908], ["N", 0.3333, 0.6667, 0.1908], ["N", 0.3333, 0.1667, 0.1908], ["N", 0.5, 0.5, 0.1908], ["N", 0.6667, 0.8333, 0.1908], ["N", 0.5, 0.0, 0.1908], ["N", 0.6667, 0.3333, 0.1908], ["N", 0.8333, 0.6667, 0.1908], ["N", 0.8333, 0.1667, 0.1908], ["Ga", 0.0, 0.5, 0.2351], ["Ga", 0.1667, 0.8333, 0.2351], ["Ga", 0.0, 0.0, 0.2351], ["Ga", 0.1667, 0.3333, 0.2351], ["Ga", 0.3333, 0.6667, 0.2351], ["Ga", 0.3333, 0.1667, 0.2351], ["Ga", 0.5, 0.5, 0.2351], ["Ga", 0.6667, 0.8333, 0.2351], ["Ga", 0.5, 0.0, 0.2351], ["Ga", 0.6667, 0.3333, 0.2351], ["Ga", 0.8333, 0.6667, 0.2351], ["Ga", 0.8333, 0.1667, 0.2351], ["N", 0.1667, 0.6667, 0.2496], ["N", 0.3333, 1.0, 0.2496], ["N", 0.1667, 0.1667, 0.2496], ["N", 0.3333, 0.5, 0.2496], ["N", 0.5, 0.8333, 0.2496], ["N", 0.5, 0.3333, 0.2496], ["N", 0.6667, 0.6667, 0.2496], ["N", 0.8333, 1.0, 0.2496], ["N", 0.6667, 0.1667, 0.2496], ["N", 0.8333, 0.5, 0.2496], ["N", 0.0, 0.8333, 0.2496], ["N", 1.0, 0.3333, 0.2496], ["H", 0.3333, 1.0, 0.2727], ["H", 0.1667, 0.1667, 0.2727], ["H", 0.3333, 0.5, 0.2727], ["H", 0.5, 0.8333, 0.2727], ["H", 0.6667, 0.6667, 0.2727], ["H", 0.6667, 0.1667, 0.2727], ["H", 0.8333, 0.5, 0.2727], ["H", 0.0, 0.8333, 0.2727], ["H", 1.0, 0.3333, 0.2727], ["Be", 0.1882, 0.2484, 0.7002], ["O", 0.1411, 0.4949, 0.7247], ["O", 0.2563, 0.7601, 0.7175], ["O", 0.994, 0.375, 0.7794], ["Be", 0.5653, 0.7514, 0.8538], ["Be", 0.6049, 0.4513, 0.9424], ["O", 0.9596, 0.0806, 0.8711], ["O", 0.9493, 0.5354, 0.7484], ["O", 0.4891, 0.9964, 0.9596], ["O", 0.4515, 0.2259, 0.7748], ["O", 0.9888, 0.7125, 0.918], ["O", 0.5348, 0.5354, 0.9641], ["Be", 0.3212, 0.9906, 0.9441], ["O", 0.496, 0.3627, 0.9185], ["O", 0.7721, 0.1007, 0.9571], ["Be", 0.794, 0.4915, 0.7453], ["O", 0.7057, 0.5039, 0.7215], ["O", 0.5343, 0.039, 0.8634], ["Be", 0.4426, 0.3146, 0.749], ["O", 0.4613, 0.5935, 0.9119], ["O", 0.5834, 0.5149, 0.8667], ["Be", 0.4018, 0.9372, 0.8884], ["O", 0.797, 0.7798, 0.7146], ["Be", 0.1453, 0.285, 0.9237], ["Be", 0.7098, 0.4982, 0.7979], ["O", 0.6126, 0.1598, 0.74], ["Be", 0.2102, 0.8658, 0.7046], ["O", 0.5692, 0.923, 0.7261], ["O", 0.3591, 0.0336, 0.9108], ["O", 0.5691, 0.4304, 0.8159], ["Al", 0.1072, 0.6967, 0.7417], ["Be", 0.8639, 0.8126, 0.7986], ["O", 0.9517, 0.8644, 0.8794], ["O", 0.4277, 0.2367, 0.8646], ["Be", 0.2262, 0.9193, 0.8437], ["O", 0.6368, 0.948, 0.8188], ["Be", 0.5664, 0.3713, 0.8539], ["Be", 0.851, 0.6552, 0.9342], ["O", 0.0715, 0.1776, 0.7784], ["O", 0.2143, 0.6131, 0.8244], ["O", 0.9035, 0.6231, 0.8606], ["O", 0.1758, 0.7452, 0.7783], ["Be", 0.7851, 0.8236, 0.7473], ["O", 0.6679, 0.8537, 0.6755], ["Al", 0.0757, 0.0405, 0.7574], ["O", 0.6908, 0.3254, 0.6787], ["Be", 0.3036, 0.1371, 0.7081], ["Al", 0.079, 0.0427, 0.8861], ["O", 0.8179, 0.6532, 0.8023], ["O", 0.6921, 0.3816, 0.957], ["Be", 0.9232, 0.1844, 0.6959], ["Be", 0.3117, 0.1552, 0.8419], ["Al", 0.2514, 0.677, 0.8632], ["O", 0.7993, 0.1144, 0.775], ["Be", 0.1492, 0.2351, 0.8085], ["O", 0.171, 0.0306, 0.8551], ["O", 0.6983, 0.833, 0.9594], ["Be", 0.8442, 0.9228, 0.8604], ["Be", 0.7548, 0.3414, 0.9281], ["O", 0.3274, 0.0162, 0.7134], ["Be", 0.9469, 0.7283, 0.8857], ["Be", 0.6311, 0.0853, 0.9409], ["O", 0.5118, 0.5143, 0.6771], ["O", 0.3151, 0.3975, 0.7108], ["O", 0.4189, 0.7011, 0.8657], ["Be", 0.6698, 0.1845, 0.8744], ["Al", 0.0563, 0.4489, 0.8203], ["O", 0.9971, 0.4237, 0.8604], ["Be", 0.5875, 0.9122, 0.6905], ["Be", 0.8372, 0.323, 0.6862], ["O", 0.4153, 0.4224, 0.7654], ["O", 0.3496, 0.0372, 0.8222], ["O", 0.0598, 0.8114, 0.7253], ["Be", 0.1328, 0.0789, 0.9476], ["Be", 0.6694, 0.9991, 0.8547], ["Be", 0.9367, 0.6499, 0.8247], ["O", 0.419, 0.7536, 0.7792], ["O", 0.5102, 0.9847, 0.6776], ["O", 0.3711, 0.6806, 0.9614], ["O", 0.4401, 0.844, 0.9125], ["Al", 0.471, 0.2097, 0.9014], ["O", 0.7294, 0.3993, 0.7745], ["Be", 0.9566, 0.2161, 0.7798], ["Be", 0.691, 0.0805, 0.8], ["Be", 0.0371, 0.4457, 0.8985], ["O", 0.2331, 0.823, 0.9544], ["Be", 0.0171, 0.9011, 0.8414], ["Be", 0.4565, 0.7232, 0.8993], ["O", 0.6091, 0.1548, 0.8041], ["Al", 0.3846, 0.5367, 0.9468], ["Al", 0.9736, 0.8162, 0.6918], ["Al", 0.1083, 0.6657, 0.9321], ["O", 0.4692, 0.2889, 0.716], ["Be", 0.5835, 0.558, 0.8348], ["O", 0.2561, 0.0717, 0.9631], ["O", 0.9848, 0.4582, 0.6756], ["Al", 0.8552, 0.4523, 0.869], ["O", 0.0783, 0.815, 0.8242], ["Be", 0.509, 0.7733, 0.7462], ["O", 0.0334, 0.5373, 0.9593], ["O", 0.8893, 0.8991, 0.8273], ["Be", 0.398, 0.8276, 0.9461], ["Be", 0.1467, 0.8558, 0.7918], ["O", 0.3034, 0.2163, 0.6755], ["Al", 0.577, 0.7947, 0.7974], ["O", 0.7871, 0.1602, 0.8618], ["O", 0.4202, 0.6361, 0.7258], ["O", 0.9522, 0.9523, 0.6749], ["O", 0.2851, 0.5824, 0.6771], ["O", 0.0635, 0.32, 0.9019], ["O", 0.5751, 0.6813, 0.8243], ["O", 0.8826, 0.2849, 0.7214], ["O", 0.8315, 0.6982, 0.9652], ["O", 0.2266, 0.3724, 0.9545], ["Al", 0.9729, 0.2417, 0.8652], ["Be", 0.8961, 0.4487, 0.782], ["O", 0.9143, 0.889, 0.7673], ["Be", 0.9989, 0.4142, 0.7411], ["O", 0.2907, 0.2355, 0.8136], ["O", 0.2685, 0.8426, 0.8666], ["Be", 0.736, 0.6285, 0.7006], ["Be", 0.1121, 0.4483, 0.6896], ["O", 0.164, 0.6047, 0.9002], ["Be", 0.8208, 0.9862, 0.954], ["O", 0.7003, 0.6009, 0.9218], ["Be", 0.4307, 0.347, 0.7955], ["Be", 0.2757, 0.6342, 0.7132], ["Be", 0.6909, 0.6875, 0.9515], ["O", 0.8821, 0.4272, 0.9081], ["O", 0.9821, 0.0278, 0.9605], ["O", 0.647, 0.7873, 0.7624], ["O", 0.0765, 0.2966, 0.829], ["O", 0.6811, 0.3299, 0.8634], ["O", 0.6882, 0.8762, 0.8695], ["O", 0.1349, 0.8485, 0.6734], ["Be", 0.8134, 0.9147, 0.6945], ["Be", 0.3695, 0.4856, 0.7406], ["O", 0.8405, 0.6582, 0.6742], ["O", 0.1578, 0.1506, 0.9171], ["O", 0.1678, 0.1303, 0.7237], ["Al", 0.7497, 0.1087, 0.7369], ["Be", 0.5025, 0.0765, 0.8299], ["Be", 0.5988, 0.227, 0.7739], ["Be", 0.5551, 0.5226, 0.9003], ["Be", 0.2769, 0.7053, 0.794], ["Al", 0.4851, 0.0246, 0.7163], ["O", 0.0885, 0.2851, 0.6808], ["O", 0.8502, 0.0453, 0.7163], ["O", 0.8159, 0.1785, 0.6724], ["O", 0.9352, 0.5117, 0.8137], ["Be", 0.3206, 0.1083, 0.793], ["O", 0.1863, 0.9973, 0.7776], ["Be", 0.4166, 0.3617, 0.6921], ["Be", 0.3991, 0.5493, 0.6934], ["Be", 0.6258, 0.3589, 0.7056], ["O", 0.6386, 0.192, 0.915]]}, "structure_after_r2scan": {"lattice_angstrom": [[9.567, 5.524, 0.0], [-9.567, 5.524, 0.0], [0.0, 0.0, 44.184]], "sites_fractional": [["Ga", 0.9942, 0.497, 0.6348], ["Ga", 0.1617, 0.8343, 0.6335], ["Ga", 0.9892, 0.9908, 0.634], ["Ga", 0.1501, 0.3206, 0.6361], ["Ga", 0.3226, 0.6548, 0.636], ["Ga", 0.325, 0.1693, 0.6357], ["Ga", 0.5, 0.5017, 0.6343], ["Ga", 0.6638, 0.8341, 0.634], ["Ga", 0.4968, 0.9986, 0.6358], ["Ga", 0.6656, 0.3295, 0.6364], ["Ga", 0.8305, 0.6626, 0.6328], ["Ga", 0.8275, 0.1653, 0.6321], ["N", 0.1631, 0.6653, 0.6213], ["N", 0.3323, 0.0043, 0.6218], ["N", 0.1561, 0.1601, 0.6206], ["N", 0.3246, 0.4886, 0.6214], ["N", 0.49, 0.826, 0.6216], ["N", 0.499, 0.3324, 0.6219], ["N", 0.6642, 0.6674, 0.6201], ["N", 0.8282, 0.9989, 0.6191], ["N", 0.6586, 0.1631, 0.6196], ["N", 0.8283, 0.4946, 0.6199], ["N", 0.9946, 0.8294, 0.6183], ["N", 0.9968, 0.3324, 0.619], ["Ga", 0.1662, 0.6661, 0.5768], ["Ga", 0.3339, 0.0011, 0.577], ["Ga", 0.165, 0.1661, 0.5765], ["Ga", 0.3317, 0.4979, 0.5769], ["Ga", 0.4982, 0.8321, 0.5769], ["Ga", 0.5006, 0.333, 0.5771], ["Ga", 0.6666, 0.667, 0.5761], ["Ga", 0.8331, 0.9999, 0.5757], ["Ga", 0.6652, 0.1665, 0.5761], ["Ga", 0.8327, 0.4987, 0.5762], ["Ga", 0.9992, 0.8331, 0.5754], ["Ga", 0.0005, 0.3335, 0.5758], ["N", 0.0, 0.5, 0.5618], ["N", 0.1667, 0.8333, 0.5618], ["N", 0.0, 0.0, 0.5618], ["N", 0.1667, 0.3333, 0.5618], ["N", 0.3333, 0.6667, 0.5618], ["N", 0.3333, 0.1667, 0.5618], ["N", 0.5, 0.5, 0.5618], ["N", 0.6667, 0.8333, 0.5618], ["N", 0.5, 0.0, 0.5618], ["N", 0.6667, 0.3333, 0.5618], ["N", 0.8333, 0.6667, 0.5618], ["N", 0.8333, 0.1667, 0.5618], ["Ga", 0.0, 0.5, 0.5175], ["Ga", 0.1667, 0.8333, 0.5175], ["Ga", 0.0, 0.0, 0.5175], ["Ga", 0.1667, 0.3333, 0.5175], ["Ga", 0.3333, 0.6667, 0.5175], ["Ga", 0.3333, 0.1667, 0.5175], ["Ga", 0.5, 0.5, 0.5175], ["Ga", 0.6667, 0.8333, 0.5175], ["Ga", 0.5, 0.0, 0.5175], ["Ga", 0.6667, 0.3333, 0.5175], ["Ga", 0.8333, 0.6667, 0.5175], ["Ga", 0.8333, 0.1667, 0.5175], ["N", 0.1667, 0.6667, 0.503], ["N", 0.3333, 1.0, 0.503], ["N", 0.1667, 0.1667, 0.503], ["N", 0.3333, 0.5, 0.503], ["N", 0.5, 0.8333, 0.503], ["N", 0.5, 0.3333, 0.503], ["N", 0.6667, 0.6667, 0.503], ["N", 0.8333, 1.0, 0.503], ["N", 0.6667, 0.1667, 0.503], ["N", 0.8333, 0.5, 0.503], ["N", 0.0, 0.8333, 0.503], ["N", 1.0, 0.3333, 0.503], ["Ga", 0.1667, 0.6667, 0.4587], ["Ga", 0.3333, 1.0, 0.4587], ["Ga", 0.1667, 0.1667, 0.4587], ["Ga", 0.3333, 0.5, 0.4587], ["Ga", 0.5, 0.8333, 0.4587], ["Ga", 0.5, 0.3333, 0.4587], ["Ga", 0.6667, 0.6667, 0.4587], ["Ga", 0.8333, 1.0, 0.4587], ["Ga", 0.6667, 0.1667, 0.4587], ["Ga", 0.8333, 0.5, 0.4587], ["Ga", 0.0, 0.8333, 0.4587], ["Ga", 1.0, 0.3333, 0.4587], ["N", 0.0, 0.5, 0.4442], ["N", 0.1667, 0.8333, 0.4442], ["N", 0.0, 0.0, 0.4442], ["N", 0.1667, 0.3333, 0.4442], ["N", 0.3333, 0.6667, 0.4442], ["N", 0.3333, 0.1667, 0.4442], ["N", 0.5, 0.5, 0.4442], ["N", 0.6667, 0.8333, 0.4442], ["N", 0.5, 0.0, 0.4442], ["N", 0.6667, 0.3333, 0.4442], ["N", 0.8333, 0.6667, 0.4442], ["N", 0.8333, 0.1667, 0.4442], ["Ga", 0.0, 0.5, 0.3999], ["Ga", 0.1667, 0.8333, 0.3999], ["Ga", 0.0, 0.0, 0.3999], ["Ga", 0.1667, 0.3333, 0.3999], ["Ga", 0.3333, 0.6667, 0.3999], ["Ga", 0.3333, 0.1667, 0.3999], ["Ga", 0.5, 0.5, 0.3999], ["Ga", 0.6667, 0.8333, 0.3999], ["Ga", 0.5, 0.0, 0.3999], ["Ga", 0.6667, 0.3333, 0.3999], ["Ga", 0.8333, 0.6667, 0.3999], ["Ga", 0.8333, 0.1667, 0.3999], ["N", 0.1667, 0.6667, 0.3854], ["N", 0.3333, 1.0, 0.3854], ["N", 0.1667, 0.1667, 0.3854], ["N", 0.3333, 0.5, 0.3854], ["N", 0.5, 0.8333, 0.3854], ["N", 0.5, 0.3333, 0.3854], ["N", 0.6667, 0.6667, 0.3854], ["N", 0.8333, 1.0, 0.3854], ["N", 0.6667, 0.1667, 0.3854], ["N", 0.8333, 0.5, 0.3854], ["N", 0.0, 0.8333, 0.3854], ["N", 1.0, 0.3333, 0.3854], ["H", 0.3333, 1.0, 0.3623], ["H", 0.1667, 0.1667, 0.3623], ["H", 0.3333, 0.5, 0.3623], ["H", 0.5, 0.8333, 0.3623], ["H", 0.6667, 0.6667, 0.3623], ["H", 0.6667, 0.1667, 0.3623], ["H", 0.8333, 0.5, 0.3623], ["H", 0.0, 0.8333, 0.3623], ["H", 1.0, 0.3333, 0.3623], ["Ga", 0.0077, 0.5077, 0.9982], ["Ga", 0.1792, 0.8356, 0.9976], ["Ga", 0.0008, 0.0021, 0.0013], ["Ga", 0.1743, 0.3398, 0.9968], ["Ga", 0.3393, 0.6721, 0.0021], ["Ga", 0.3286, 0.1587, 0.0003], ["Ga", 0.5084, 0.504, 0.0046], ["Ga", 0.67, 0.8326, 0.0007], ["Ga", 0.5063, 0.0049, 0.0012], ["Ga", 0.6756, 0.3441, 0.9979], ["Ga", 0.8424, 0.6727, 0.004], ["Ga", 0.8309, 0.1649, 0.9976], ["N", 0.1732, 0.6712, 0.0152], ["N", 0.3387, 0.9993, 0.0154], ["N", 0.1693, 0.1732, 0.0139], ["N", 0.3366, 0.5021, 0.0148], ["N", 0.5078, 0.8391, 0.0152], ["N", 0.5005, 0.3292, 0.0132], ["N", 0.673, 0.6713, 0.0175], ["N", 0.8343, 0.0027, 0.0151], ["N", 0.6721, 0.1755, 0.0133], ["N", 0.8401, 0.5032, 0.0151], ["N", 0.0153, 0.842, 0.0142], ["N", 0.0025, 0.3333, 0.011], ["Ga", 0.1668, 0.6676, 0.0587], ["Ga", 0.3331, 0.9988, 0.0589], ["Ga", 0.1672, 0.1685, 0.0582], ["Ga", 0.3323, 0.4995, 0.0589], ["Ga", 0.5013, 0.8342, 0.059], ["Ga", 0.5002, 0.3312, 0.0583], ["Ga", 0.6678, 0.6682, 0.0603], ["Ga", 0.833, 0.0005, 0.0588], ["Ga", 0.6679, 0.1683, 0.058], ["Ga", 0.8342, 0.4995, 0.0587], ["Ga", 0.0035, 0.8351, 0.0586], ["Ga", 0.0004, 0.333, 0.057], ["N", 0.0, 0.5, 0.0733], ["N", 0.1667, 0.8333, 0.0733], ["N", 0.0, 0.0, 0.0733], ["N", 0.1667, 0.3333, 0.0733], ["N", 0.3333, 0.6667, 0.0733], ["N", 0.3333, 0.1667, 0.0733], ["N", 0.5, 0.5, 0.0733], ["N", 0.6667, 0.8333, 0.0733], ["N", 0.5, 0.0, 0.0733], ["N", 0.6667, 0.3333, 0.0733], ["N", 0.8333, 0.6667, 0.0733], ["N", 0.8333, 0.1667, 0.0733], ["Ga", 0.0, 0.5, 0.1176], ["Ga", 0.1667, 0.8333, 0.1176], ["Ga", 0.0, 0.0, 0.1176], ["Ga", 0.1667, 0.3333, 0.1176], ["Ga", 0.3333, 0.6667, 0.1176], ["Ga", 0.3333, 0.1667, 0.1176], ["Ga", 0.5, 0.5, 0.1176], ["Ga", 0.6667, 0.8333, 0.1176], ["Ga", 0.5, 0.0, 0.1176], ["Ga", 0.6667, 0.3333, 0.1176], ["Ga", 0.8333, 0.6667, 0.1176], ["Ga", 0.8333, 0.1667, 0.1176], ["N", 0.1667, 0.6667, 0.1321], ["N", 0.3333, 1.0, 0.1321], ["N", 0.1667, 0.1667, 0.1321], ["N", 0.3333, 0.5, 0.1321], ["N", 0.5, 0.8333, 0.1321], ["N", 0.5, 0.3333, 0.1321], ["N", 0.6667, 0.6667, 0.1321], ["N", 0.8333, 1.0, 0.1321], ["N", 0.6667, 0.1667, 0.1321], ["N", 0.8333, 0.5, 0.1321], ["N", 0.0, 0.8333, 0.1321], ["N", 1.0, 0.3333, 0.1321], ["Ga", 0.1667, 0.6667, 0.1763], ["Ga", 0.3333, 1.0, 0.1763], ["Ga", 0.1667, 0.1667, 0.1763], ["Ga", 0.3333, 0.5, 0.1763], ["Ga", 0.5, 0.8333, 0.1763], ["Ga", 0.5, 0.3333, 0.1763], ["Ga", 0.6667, 0.6667, 0.1763], ["Ga", 0.8333, 1.0, 0.1763], ["Ga", 0.6667, 0.1667, 0.1763], ["Ga", 0.8333, 0.5, 0.1763], ["Ga", 0.0, 0.8333, 0.1763], ["Ga", 1.0, 0.3333, 0.1763], ["N", 0.0, 0.5, 0.1908], ["N", 0.1667, 0.8333, 0.1908], ["N", 0.0, 0.0, 0.1908], ["N", 0.1667, 0.3333, 0.1908], ["N", 0.3333, 0.6667, 0.1908], ["N", 0.3333, 0.1667, 0.1908], ["N", 0.5, 0.5, 0.1908], ["N", 0.6667, 0.8333, 0.1908], ["N", 0.5, 0.0, 0.1908], ["N", 0.6667, 0.3333, 0.1908], ["N", 0.8333, 0.6667, 0.1908], ["N", 0.8333, 0.1667, 0.1908], ["Ga", 0.0, 0.5, 0.2351], ["Ga", 0.1667, 0.8333, 0.2351], ["Ga", 0.0, 0.0, 0.2351], ["Ga", 0.1667, 0.3333, 0.2351], ["Ga", 0.3333, 0.6667, 0.2351], ["Ga", 0.3333, 0.1667, 0.2351], ["Ga", 0.5, 0.5, 0.2351], ["Ga", 0.6667, 0.8333, 0.2351], ["Ga", 0.5, 0.0, 0.2351], ["Ga", 0.6667, 0.3333, 0.2351], ["Ga", 0.8333, 0.6667, 0.2351], ["Ga", 0.8333, 0.1667, 0.2351], ["N", 0.1667, 0.6667, 0.2496], ["N", 0.3333, 1.0, 0.2496], ["N", 0.1667, 0.1667, 0.2496], ["N", 0.3333, 0.5, 0.2496], ["N", 0.5, 0.8333, 0.2496], ["N", 0.5, 0.3333, 0.2496], ["N", 0.6667, 0.6667, 0.2496], ["N", 0.8333, 1.0, 0.2496], ["N", 0.6667, 0.1667, 0.2496], ["N", 0.8333, 0.5, 0.2496], ["N", 0.0, 0.8333, 0.2496], ["N", 1.0, 0.3333, 0.2496], ["H", 0.3333, 1.0, 0.2727], ["H", 0.1667, 0.1667, 0.2727], ["H", 0.3333, 0.5, 0.2727], ["H", 0.5, 0.8333, 0.2727], ["H", 0.6667, 0.6667, 0.2727], ["H", 0.6667, 0.1667, 0.2727], ["H", 0.8333, 0.5, 0.2727], ["H", 0.0, 0.8333, 0.2727], ["H", 1.0, 0.3333, 0.2727], ["Be", 0.1895, 0.2527, 0.7002], ["O", 0.1437, 0.4996, 0.7244], ["O", 0.2582, 0.7645, 0.717], ["O", 0.9977, 0.38, 0.7792], ["Be", 0.5682, 0.7559, 0.8536], ["Be", 0.6063, 0.4536, 0.942], ["O", 0.9623, 0.0855, 0.8707], ["O", 0.9523, 0.5403, 0.7481], ["O", 0.4905, 0.9989, 0.959], ["O", 0.4545, 0.231, 0.7744], ["O", 0.9912, 0.7167, 0.9176], ["O", 0.5363, 0.538, 0.9635], ["Be", 0.322, 0.993, 0.9436], ["O", 0.4972, 0.365, 0.9183], ["O", 0.7737, 0.1036, 0.9564], ["Be", 0.7972, 0.4978, 0.7454], ["O", 0.7091, 0.5079, 0.7213], ["O", 0.536, 0.0424, 0.863], ["Be", 0.4458, 0.3202, 0.7488], ["O", 0.4632, 0.5974, 0.9116], ["O", 0.5849, 0.5193, 0.8666], ["Be", 0.4039, 0.9408, 0.888], ["O", 0.7992, 0.7838, 0.7143], ["Be", 0.1472, 0.2889, 0.9232], ["Be", 0.7138, 0.502, 0.798], ["O", 0.6158, 0.1655, 0.7395], ["Be", 0.2125, 0.8708, 0.7043], ["O", 0.572, 0.9275, 0.726], ["O", 0.3598, 0.0365, 0.9104], ["O", 0.5723, 0.4351, 0.8158], ["Al", 0.1101, 0.7014, 0.7415], ["Be", 0.8672, 0.8171, 0.7983], ["O", 0.9543, 0.8687, 0.879], ["O", 0.4295, 0.2408, 0.8644], ["Be", 0.2285, 0.9236, 0.8434], ["O", 0.6376, 0.9515, 0.8187], ["Be", 0.5683, 0.3758, 0.8539], ["Be", 0.8531, 0.6581, 0.9337], ["O", 0.075, 0.1833, 0.7781], ["O", 0.2174, 0.6181, 0.824], ["O", 0.906, 0.6271, 0.8603], ["O", 0.1801, 0.7518, 0.7778], ["Be", 0.7878, 0.8279, 0.7471], ["O", 0.6697, 0.8571, 0.6753], ["Al", 0.0786, 0.0458, 0.7573], ["O", 0.6934, 0.33, 0.6785], ["Be", 0.3055, 0.1417, 0.708], ["Al", 0.081, 0.0472, 0.8856], ["O", 0.8213, 0.6576, 0.8017], ["O", 0.6935, 0.384, 0.9565], ["Be", 0.9256, 0.1889, 0.6961], ["Be", 0.3144, 0.1595, 0.8415], ["Al", 0.2534, 0.6807, 0.8629], ["O", 0.8024, 0.1193, 0.7751], ["Be", 0.152, 0.2395, 0.8085], ["O", 0.1736, 0.0354, 0.8547], ["O", 0.7006, 0.8358, 0.9587], ["Be", 0.8472, 0.9281, 0.8599], ["Be", 0.7557, 0.3434, 0.9275], ["O", 0.3302, 0.0211, 0.713], ["Be", 0.9492, 0.7326, 0.8853], ["Be", 0.6323, 0.0871, 0.9402], ["O", 0.5127, 0.5177, 0.6767], ["O", 0.3165, 0.4019, 0.7108], ["O", 0.4213, 0.7055, 0.8654], ["Be", 0.6719, 0.1881, 0.8738], ["Al", 0.0592, 0.4537, 0.8202], ["O", 0.9991, 0.4282, 0.8602], ["Be", 0.5894, 0.9155, 0.6905], ["Be", 0.8397, 0.3277, 0.6864], ["O", 0.4174, 0.4275, 0.7652], ["O", 0.3518, 0.0409, 0.8217], ["O", 0.0624, 0.8153, 0.725], ["Be", 0.135, 0.0834, 0.9471], ["Be", 0.6718, 0.0027, 0.8545], ["Be", 0.9396, 0.6546, 0.8244], ["O", 0.421, 0.7576, 0.7788], ["O", 0.5122, 0.9882, 0.6776], ["O", 0.3732, 0.6836, 0.9609], ["O", 0.4426, 0.848, 0.9122], ["Al", 0.472, 0.2124, 0.9011], ["O", 0.7327, 0.4039, 0.7743], ["Be", 0.9596, 0.2211, 0.7801], ["Be", 0.6943, 0.0854, 0.8002], ["Be", 0.0388, 0.4496, 0.8981], ["O", 0.2346, 0.8257, 0.954], ["Be", 0.02, 0.9056, 0.8411], ["Be", 0.4583, 0.727, 0.899], ["O", 0.611, 0.1585, 0.8038], ["Al", 0.3862, 0.5397, 0.9463], ["Al", 0.9758, 0.8199, 0.6917], ["Al", 0.1097, 0.6687, 0.9317], ["O", 0.4718, 0.2942, 0.7158], ["Be", 0.5859, 0.5627, 0.8346], ["O", 0.2574, 0.0744, 0.9625], ["O", 0.987, 0.4627, 0.6754], ["Al", 0.8572, 0.4563, 0.8686], ["O", 0.0812, 0.8201, 0.8236], ["Be", 0.5116, 0.7776, 0.746], ["O", 0.0345, 0.5403, 0.9589], ["O", 0.8932, 0.9044, 0.8268], ["Be", 0.3994, 0.8301, 0.9456], ["Be", 0.1507, 0.8621, 0.7914], ["O", 0.3055, 0.221, 0.6753], ["Al", 0.5787, 0.7987, 0.7971], ["O", 0.7891, 0.164, 0.8613], ["O", 0.4225, 0.6404, 0.7255], ["O", 0.953, 0.9546, 0.6745], ["O", 0.2872, 0.5862, 0.6768], ["O", 0.0652, 0.3241, 0.9016], ["O", 0.5768, 0.6857, 0.8241], ["O", 0.8856, 0.2897, 0.7215], ["O", 0.8328, 0.7006, 0.9647], ["O", 0.2281, 0.3754, 0.9542], ["Al", 0.9749, 0.2461, 0.8648], ["Be", 0.8997, 0.4537, 0.7818], ["O", 0.9176, 0.8935, 0.7669], ["Be", 0.0019, 0.4193, 0.741], ["O", 0.2938, 0.2405, 0.8133], ["O", 0.2708, 0.8463, 0.8662], ["Be", 0.7394, 0.6326, 0.7006], ["Be", 0.1138, 0.4522, 0.6896], ["O", 0.1663, 0.6082, 0.8999], ["Be", 0.8229, 0.9895, 0.9533], ["O", 0.7022, 0.6031, 0.9214], ["Be", 0.4339, 0.3522, 0.7953], ["Be", 0.2783, 0.6389, 0.713], ["Be", 0.6926, 0.69, 0.951], ["O", 0.8832, 0.4305, 0.9077], ["O", 0.984, 0.0312, 0.96], ["O", 0.6497, 0.7919, 0.7622], ["O", 0.0792, 0.3014, 0.8287], ["O", 0.6831, 0.3339, 0.863], ["O", 0.6912, 0.8802, 0.8695], ["O", 0.1368, 0.8524, 0.673], ["Be", 0.815, 0.9185, 0.6944], ["Be", 0.3699, 0.4901, 0.7407], ["O", 0.843, 0.662, 0.6739], ["O", 0.1601, 0.1548, 0.9166], ["O", 0.1697, 0.1348, 0.7235], ["Al", 0.7523, 0.1135, 0.7371], ["Be", 0.5043, 0.0796, 0.8295], ["Be", 0.6017, 0.2314, 0.7736], ["Be", 0.5562, 0.5253, 0.9], ["Be", 0.28, 0.7112, 0.7939], ["Al", 0.4873, 0.0286, 0.7164], ["O", 0.0901, 0.289, 0.6806], ["O", 0.8511, 0.0493, 0.7161], ["O", 0.8192, 0.1836, 0.6723], ["O", 0.9384, 0.5165, 0.8135], ["Be", 0.3237, 0.1136, 0.7927], ["O", 0.1906, 0.0031, 0.777], ["Be", 0.418, 0.3661, 0.6921], ["Be", 0.4008, 0.5533, 0.6933], ["Be", 0.6287, 0.3625, 0.7056], ["O", 0.6393, 0.1941, 0.9144]]}, "definitions": "The barrier for holes is the channel's valence edge less the insulator's, and that for electrons is the insulator's conduction edge less the channel's. By our own rule, the glass's valence edge passes over one filled level for every 20 anions, which in oxides usually puts it 0.2 to 0.7 eV under the highest, and with nitrogen can put it further. Its conduction edge passes over up to as many empty levels that are spread over fewer than ten atoms.", "run_times": ["r²SCAN and HSE06 on the channel's crystal (4 atoms): 11 s on 16 vCPUs (Intel Xeon).", "melt, quench and vibrations of the glass with PET-MAD, 6 runs (147 atoms): 2,526 to 6,368 s each on 4 vCPUs (AMD EPYC).", "r²SCAN relaxation of the glass in the DFT code, 6 runs (147 atoms): 114 to 233 s each on 16 vCPUs (AMD EPYC).", "levels of the glass in the DFT code, once with HSE06 and twice with dielectric-dependent PBE0, 6 runs (147 atoms): 139 to 283 s each on 16 vCPUs (AMD EPYC, Intel Xeon).", "melt and quench of the insulator on the channel with PET-MAD, 10 runs (324 atoms): 936 to 5,584 s each on 16 vCPUs (AMD EPYC, Intel Xeon).", "r²SCAN relaxation of the stack in the DFT code, 10 runs (414 atoms): 238 to 607 s each on 16 vCPUs (AMD EPYC, Intel Xeon)."]}